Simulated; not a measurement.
{"formula": "BaRhNp2S4", "space_group": "Cmcm", "property": "magnetic ground state among collinear orders", "method": {"name": "r²SCAN", "program": "dft", "known_error": "On compounds of Ce, Yb and the actinides in our tests, it told rightly whether a magnet has a net moment or is an antiferromagnet in 29 of 41, and gave moments to 30 of 43 that have no magnetic order."}, "notes": ["The moments are spins alone, and a site's is that within a sphere whose radius is about 0.4 of its atom's shortest bond.", "A label such as S1 counts that element's sites, in the structure's order.", "The values with spin–orbit coupling rest on a further run, with no atom moved and the spins started along c. All the others leave it out. A small change in an actinide's spin doesn't show that the coupling matters little.", "A partly filled 5f shell has several states in r²SCAN, and a calculation can end in one that is up to 0.1 eV per atom above the lowest, with another gap and another ranking of the magnetic orders. In our tests, r²SCAN's volumes for metals with moments on uranium, plutonium or americium ran from 6% too small to 15% too large.", "The moments on neptunium are the spins alone, without the orbital moment, which opposes the spin and is usually as large or larger. The real moments on neptunium, and their order, may be quite different, and in many such metals they vanish.", "DFT can miss strong correlation in the 5f bands of neptunium, so the real states at the Fermi level may be quite different.", "r²SCAN can give a metal moments that are too large, or that the real one lacks, and can choose the wrong order."], "caution": "Some of these results are doubtful; see the notes after them.", "structure": {"cell": {"a": 3.973, "b": 13.833, "c": 13.821}, "sites": [["Ba", "4c", 0, 0.1058, 0.25], ["Rh", "4c", 0, 0.8434, 0.25], ["Np", "8f", 0, 0.3654, 0.0657], ["S", "4a", 0, 0, 0], ["S", "4c", 0, 0.4355, 0.25], ["S", "8f", 0, 0.2715, 0.6143]], "relaxed_in": "r²SCAN", "starting_structure": "a calculated one from the Alexandria database"}, "values": {"magnetic_order": "antiferromagnetic", "kind_of_order_is_decided_in_this_method": false, "net_moment_μB_per_formula_unit": 0.0, "site_moments_μB": {"Np": [3.55, -3.55], "S1": [0.04, -0.04], "S3": [0.03, -0.03]}, "with_spin_orbit": {"sizes_of_spin_moments_μB": {"Np": 3.38}}, "without_it_on_the_same_k_points": {"sizes_of_spin_moments_μB": {"Np": 3.55}}, "list_of_orders": [{"order": "the ground state's order (spins opposed in none of the Np–Np pairs at 3.98 Å, none at 4.13 Å, all at 5.10 Å and none at 5.74 Å)", "energy_meV_per_magnetic_atom": -4.5}, {"order": "parallel spins", "energy_meV_per_magnetic_atom": 0}, {"order": "spins opposed in all of the Np–Np pairs at 3.98 Å, none at 4.13 Å, none at 5.10 Å and all at 5.74 Å", "energy_meV_per_magnetic_atom": 9.3}, {"order": "spins opposed in all of the Np–Np pairs at 3.98 Å, half at 4.13 Å, none at 5.10 Å and half at 5.74 Å", "energy_meV_per_magnetic_atom": 9.4}]}, "ground_state": {"method": "r²SCAN", "program": "dft", "energy_above_hull_meV_per_atom": 64}, "notes_on_the_results": {"notes": ["By their coarse meshes of k-points, the list's energies can be several meV off.", "The magnetic order is undecided, since the lowest states are too close to rank with confidence. One of them has a net moment of 7.0 μB per formula unit, and the values are for another. Spins are parallel out to 4.18 Å, and opposed in all of the Np–Np pairs at 5.09 Å and in none at 5.74 Å. The spins form (001) layers 1.8 to 5.1 Å apart, two up and two down. The pairs that S bridges at over 140° are Np–S–Np at 5.74 Å (180°), all parallel.", "This is the lowest state found from 14 collinear starts. The list's distances and energies, per Np, are from rougher runs with fewer k-points, on the structure relaxed from parallel spins. With the two compared states relaxed and with the full k-points, this state lies 3.5 meV per Np below the state that parallel spins led to. The list leaves out further states, from +10.9 up.", "Spin–orbit coupling takes the ground state's density of states at the Fermi level from 0.32 to 0.39 per eV per atom."]}}